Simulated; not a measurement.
{"formula": "LiCa2C3H", "space_group": "P4/mbm", "property": "point defect", "of": {"defect": "C vacancy", "site": ["C", "2d", 0, 0.5, 0]}, "method": {"name": "DD-RSH-CAM supercell at one k-point, with the atoms held where r²SCAN left them after a search in PBEsol, and corrected for its size", "program": "VASP 6.6.1, with our DFT code for the band gap and the permittivities, our DFT code for the step to the valence-band top, and pydefect 0.10.1 for the correction", "known_error": "This sort of defect wasn't checked systematically, but donors' levels deeper than 0.1 eV were 0.4 eV from measured ones on average, and anion vacancies' 0.2 eV. Any check of this hybrid's levels against measurement, here or in the notes, used r²SCAN's step from the supercell's highest filled level to the valence-band top. None was repeated with the hybrid's own step, which is used here. That step is calculated in our DFT code, and is taken to be the same in VASP."}, "notes": ["Each charge's spin was chosen at a k-point that splits degenerate levels, and in PBEsol unless another came close there, so a higher one may be the true one.", "The remaining notes are on the crystal's structure and ground state.", "The gap in r²SCAN is typically 20 to 30% too narrow, by our tests."], "caution": "Some of these results are doubtful; see the notes after them.", "structure": {"cell": {"a": 6.792, "c": 3.75}, "sites": [["Li", "2a", 0, 0, 0], ["Ca", "4h", 0.1815, 0.6815, 0.5], ["C", "2d", 0, 0.5, 0], ["C", "4g", 0.3624, 0.8624, 0], ["H", "2b", 0, 0, 0.5]], "relaxed_in": "r²SCAN", "starting_structure": "a measured one from the Crystallography Open Database"}, "values": {"host_band_gap_eV": 2.33, "stable_charges": [2, 1, 0, -1, -2], "transition_levels": [{"charges": "+2/+1", "above_valence_band_eV": 1.15, "below_conduction_band_eV": 1.18}, {"charges": "+1/0", "above_valence_band_eV": 1.36, "below_conduction_band_eV": 0.97}, {"charges": "0/-1", "above_valence_band_eV": 1.8, "below_conduction_band_eV": 0.53}, {"charges": "-1/-2", "above_valence_band_eV": 2.02, "below_conduction_band_eV": 0.31}]}, "ground_state": {"method": "r²SCAN", "program": "our DFT code", "energy_above_hull_meV_per_atom": 0, "magnetic_order": "none"}, "notes_on_the_results": {"notes": ["Charges from +2 to −2 were calculated, in a supercell of 56 atoms whose images lie 9.6 Å apart. There, at one mean-value k-point, away from Γ, VASP relaxed 16 defect structures with PBEsol, and then, with r²SCAN, the best at each charge that the defect held. A relaxation stops, often at its first step in the second functional, once it is predicted to gain under 4 meV more in the first or 8 meV in the second, and that gain is counted. One that runs out of steps may have up to 50 meV left. The size correction (after Kumagai and Oba) uses a static permittivity of 13 to 45 by axis. Of two sites it is on the one that is lowest at a charge of 0, by 0.00 eV in PBEsol. Its other charges were started only there, and on another site its levels may differ.", "VASP then ran DD-RSH-CAM on five of the defect's structures and on the perfect cell, with the atoms held. Those are the states that were stable in r²SCAN or might become so, and the hybrid hasn't tested any other charge. The valence-band top is the perfect cell's highest level, moved by DD-RSH-CAM's own step from its k-point to the true top, and the gap of 2.3 eV is DD-RSH-CAM's by our DFT code. The step from the perfect cell's highest filled level to the valence-band top is 0.70 eV, by two DD-RSH-CAM runs in our DFT code on r²SCAN's structures: the perfect supercell at its one k-point, and the crystal's own cell on a k-mesh. Having only one k-point shifts that level, usually downwards through the exact exchange, and counting the step from it cancels that error. DD-RSH-CAM's share of exact exchange falls from 100% at short range to 16% at long range, which is the inverse of the crystal's electronic permittivity, and is half way between at 0.4 Å.", "As the Fermi level rises through the gap, the defect's charge goes from +2 to +1, then 0, then −1, then −2. (+2/+1) lies 1.15 eV above the valence-band top and 1.18 eV below the conduction-band bottom. (+1/0) lies 1.36 eV above the valence-band top and 0.97 eV below the conduction-band bottom. (0/−1) lies 1.80 eV above the valence-band top and 0.53 eV below the conduction-band bottom. (−1/−2) lies 2.02 eV above the valence-band top and 0.31 eV below the conduction-band bottom.", "Counting from the valence-band top, the study from r²SCAN's energies, in HSE06's gap of 2.0 eV, has (+2/+1) at 0.96 eV; (+1/0) at 1.12 eV; (0/−1) at 1.58 eV; (−1/−2) at 1.79 eV. That puts (+2/+1) 1.04 eV, (+1/0) 0.87 eV, (0/−1) 0.42 eV and (−1/−2) 0.21 eV below HSE06's conduction-band bottom.", "At a charge of 0, with two unpaired electrons and 47% of the atoms' spin on two C, its 2 nearest C (at first 1.32 Å away) move about 0.65 Å inwards, and two C have formed a bond of 1.38 Å. At a charge of −1, with one unpaired electron and 53% of the atoms' spin on two C, its 2 nearest C (at first 1.32 Å away) move about 0.6 Å inwards, and two C have formed a bond of 1.45 Å. At a charge of +1, with one unpaired electron and 67% of the atoms' spin on two C and two Ca, its 2 nearest C (at first 1.32 Å away) move about 0.65 Å inwards, and two C have formed a bond of 1.32 Å. At a charge of −2, its 2 nearest C (at first 1.32 Å away) move about 0.55 Å inwards, and two C have formed a bond of 1.54 Å. At a charge of +2, its 2 nearest C (at first 1.32 Å away) move about 0.7 Å inwards, and two C have formed a bond of 1.27 Å.", "The charges +1 and −1 are stable by 0.11 eV at most, which is within this method's error, so they may not all be stable."]}, "run_times": {"this_property": ["Our DFT code, r²SCAN DFPT permittivity and Born charges with their ground state (14 atoms, 80 k-points, further k-points of its own for the field's response): 12 s on 16 vCPUs (AMD EPYC).", "Our DFT code, RPA@r²SCAN dielectric matrix at one q-point with its ground state (14 atoms, 4 k-points, 722 empty bands, 150 eV screening cutoff): 8 s on 16 vCPUs (AMD EPYC).", "Our DFT code, DD-RSH-CAM single point (14 atoms, 54 k-points): 14 s on 16 vCPUs (AMD EPYC).", "Our DFT code, DD-RSH-CAM's screened stand-in single point with band energies (14 atoms, 54 k-points, bands at 4 k-points): 48 s on 16 vCPUs (Intel Xeon).", "Our DFT code, r²SCAN single point (14 atoms, 48 k-points): 9 s on 4 vCPUs (Intel Xeon).", "Our DFT code, HSE06 single point with band energies (14 atoms, 54 k-points, bands at 4 k-points): 40 s on 16 vCPUs (Intel Xeon).", "Our DFT code, r²SCAN single point with band energies (14 atoms, 108 k-points, bands at 4 k-points): 13 s on 4 vCPUs (Intel Xeon).", "Our DFT code, r²SCAN DFPT Γ-point phonons, permittivity and Born charges with their ground state (14 atoms, 80 k-points, further k-points of its own for the field's response): 19 s on 16 vCPUs (AMD EPYC).", "Our DFT code, r²SCAN DFPT Γ-point phonons with their ground state (14 atoms, 350 k-points): 35 s on 16 vCPUs (AMD EPYC).", "pydefect, finite-size charge corrections, 19 runs: 2 to 3 s each on 4 vCPUs (AMD EPYC), summing to 46 s.", "Our DFT code, DD-RSH-CAM single point of the perfect supercell for the step to the valence-band top (56 atoms, 1 k-point): 23 s on 16 vCPUs (Intel Xeon).", "Our DFT code, DD-RSH-CAM single point with band edges for the step to the valence-band top (14 atoms, 112 k-points): 36 s on 16 vCPUs (Intel Xeon).", "Its runs, timed or not, include those on the perfect crystal, and the semilocal search for the defect's structures."]}}